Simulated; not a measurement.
{"formula": "AlP", "space_group": "F-43m", "property": "sound speeds, the Debye temperature, and rough estimates of the thermal conductivity", "method": {"name": "Christoffel's equation for sound, starting from the crystal as relaxed in vdW-DF2", "program": "VASP 6.6.1", "run_in": "vdW-DF2", "by_quantity": ["Debye temperature, longitudinal speed of sound, transverse speed of sound: vdW-DF2, from the elastic constants"], "in_general": "The elastic constants, from strained cells in the ground state's own method, give the speeds and the Debye temperature. Cahill's model gives the conductivity of a glass, and Slack's formula a rough one for the crystal, with no scattering calculated and the anharmonicity guessed from Poisson's ratio. In our test on 51 measured crystals, with r²SCAN's elastic constants, Slack's was typically off by a factor of 2.6, either way. The ground state's own program gives the stresses. Our own scripts fit the elastic constants to them, and apply the published formulas."}, "structure": {"cell": {"a": 5.568}, "sites": [["Al", "4a", 0, 0, 0], ["P", "4c", 0.25, 0.25, 0.25]], "relaxed_in": "vdW-DF2", "starting_structure": "a measured one from the Crystallography Open Database"}, "values": {"longitudinal_sound_speed_of_a_polycrystal_in_km/s": 7.98, "shear_sound_speed_of_a_polycrystal_in_km/s": 4.74, "Debye_mean_of_the_sound_speeds_in_km/s": 5.21, "highest_sound_speed_in_any_direction_in_km/s": 8.47, "lowest_sound_speed_in_any_direction_in_km/s": 3.95, "acoustic_impedance_of_a_polycrystal_in_MRayl": 17.8, "Debye_temperature_from_the_elastic_constants_in_K": 557, "least_lattice_thermal_conductivity_at_300_K_by_Cahill's_model_in_W/(m_K)": 1.03, "lattice_thermal_conductivity_at_300_K_by_Slack's_formula_in_W/(m_K)": 48.5}, "notes_on_the_results": {"notes": ["Sound, from the elastic constants by VASP's vdW-DF2: in a polycrystal 7.98 km/s lengthwise and 4.74 in shear, from a bulk modulus of 75.2 GPa, a shear modulus of 50.0 GPa and a density of 2.23 g/cm³. Its acoustic impedance is 17.8 MRayl.", "The three waves' speeds in km/s are 7.39, 5.34 and 5.34 along a. Over all directions they range from 3.95 to 8.47.", "Debye temperature: 557 K, from a mean speed of 5.21 km/s, which is over the single crystal's directions and weights the slowest waves most.", "Cahill's model gives 1.03 W/(m K) at 300 K for the conductivity that its lattice would have as a glass, which is roughly the least that it could have.", "Slack's formula gives 48 W/(m K) at 300 K, for 2 atoms in the primitive cell and a Grüneisen parameter of 1.40, which is only guessed from Poisson's ratio, 0.23. No scattering of phonons was calculated."]}, "run_times": {"this_calculation": ["The learned potential PET-OMat, finite-difference Hessian to precondition DFT's relaxation, 2 runs (2 atoms): 8 s each on 4 vCPUs (AMD EPYC).", "VASP, vdW-DF2 relaxation in a fixed cell for the elastic constants, 2 runs (2 atoms, 432 k-points, 2 steps): 16 to 19 s each on 16 vCPUs (AMD EPYC).", "Together these used 10 vCPU-minutes."]}}